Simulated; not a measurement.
{"reaction": "Ni(CO)3(PEt3) → Ni(CO)2(PEt3) + CO", "what": "Loss of CO from tricarbonyl(triethylphosphine)nickel as a neutral molecule, in the gas", "ligands": {"CO": "carbonyl", "PEt3": "triethylphosphine"}, "about": "Each species is calculated as one uncharged molecule in vacuum, in its lowest form found, whatever its form in a real solid, liquid or vapour. Molecules are chosen to fill series, and some have never been made.", "series": ["Loss of CO from Ni(CO)3Z (Z neutral) as a neutral molecule, in the gas"], "method": {"program": "The DFT code, in Gaussian basis sets, with all electrons and scalar relativity (X2C).", "structures": "Shapes, conformers and spins were searched with the learned potential OrbMol-v2. The lowest few of each spin were then relaxed in PBE0-D3(BJ), which also gave the harmonic vibrations. That used x2c-TZVPPall on C and H, and the energies' basis on other atoms.", "energies": "Single points on those structures, each with a search for lower electronic states, in x2c-TZVPPall (quadruple zeta from K on) with added diffuse functions, and with no counterpoise correction. Open shells are unrestricted, and so is a singlet where that lowers it. Each species has the spin that is lowest in ωB97M-V, which is the main method. ωB97M(2) is a double hybrid.", "CCSD(T)": "On restricted Hartree–Fock orbitals, in x2c-TZVPPall, plus MP2's change on going to x2c-QZVPPall with added diffuse functions. Hf to Hg instead have cc-pwCVTZ-PP and cc-pwCVQZ-PP, with core potentials. The valence is correlated, with any shells just under it, and the rest is frozen. It isn't extrapolated to a complete basis.", "thermal_terms": "An ideal gas at 1 bar, of rigid rotors with PBE0-D3(BJ)'s unscaled harmonic vibrations. The entropy of modes under about 100 cm⁻¹ is damped by Grimme's formula. Only one conformer counts, so entropies and free energies of floppy molecules are rough. All the methods share these terms, and the spin–orbit shift.", "charges_and_bond_orders": "Intrinsic charges and spin populations come from the DFT code's own form of intrinsic atomic orbitals, and bond orders are Wiberg–Mayer indices in similar orbitals.", "spin_orbit_coupling": "Only degenerate radicals' first-order lowering is counted, from their PBE0 orbitals, or for a free atom from the DFT code's built-in PBE atom."}, "check_against_measurements": "On 25 measured binding enthalpies of neutral ligands (mostly CO on transition metals, and amines and ethers on group 13), ωB97M-V is off by a mean of 13 kJ/mol (12%), and misses the marks that were set beforehand. Its changes between like molecules are 52% off, and 23 of the 27 clear ones have the right sign. The other methods' mean errors are PBE0-D3(BJ) 14% (a miss), r²SCAN-D4 17% (a miss), ωB97M(2) 27% (a miss), CCSD(T) 9.9% on 18. CCSD(T)'s leaves out 2 cases with a free Cu atom or opposed spins, withheld by a rule made after this check showed that such values can be far off.", "check_of_the_search": "Of 139 random reactions that were searched again, with 2.5 times the effort and other random starts, 0 of 263 species and 2 of 32 saddles came out over 4 kJ/mol lower. The largest fall in a barrier was 41 kJ/mol (13%). The reaction enthalpies moved by a mean of 0.1 kJ/mol (0.04%). That leaves out 1 whose repeat hadn't ended.", "doubts": ["Some of these results are doubtful; see the notes after them."], "products_less_reactants": {"enthalpy_at_298_K_kJ_per_mol": {"ωB97M-V": 112.8, "PBE0-D3(BJ)": 131.8, "r²SCAN-D4": 159.4, "ωB97M(2)": 169.5, "CCSD(T)": 138.2}, "agreement": "The 5 values agree on its sign. They span 57 kJ/mol, or 50% of ωB97M-V's.", "its_parts_kJ_per_mol": {"ωB97M-V electronic energy": 119.4, "spin–orbit shift": 0.0, "PBE0-D3(BJ) zero-point energy": -9.8, "heating to 298 K": 3.1}, "PBE0-D3(BJ)_entropy_at_298_K_J_per_mol_K": 176, "ωB97M-V_Gibbs_energy_at_1_bar_kJ_per_mol": {"298 K": 60, "500 K": 24, "700 K": -12}, "D3(BJ)_dispersion's_part_of_PBE0's_value_kJ_per_mol": 13.5}, "the_broken_bond_in_PBE0-D3(BJ)": {"ligand": "CO", "distances_Å": {"Ni–C": 1.779}, "bond_order": 0.67, "relaxed_force_constant_N_per_m": 255, "ligand's_intrinsic_charge_e": -0.26, "ligand's_Bader_charge_e": -0.2, "electronic_energy_to_part_the_unrelaxed_fragments_kJ_per_mol": 188, "their_relaxation_afterwards_kJ_per_mol": {"the rest": -49, "the ligand": -2}}, "repeat_with_ωB97M-V's_structures": {"reaction": {"enthalpy_at_298_K_kJ_per_mol": {"ωB97M-V": 113.4, "PBE0-D3(BJ)": 131.8, "r²SCAN-D4": 158.8, "ωB97M(2)": 169.8}, "change_from_the_first_kJ_per_mol": {"ωB97M-V electronic energy": 0.3, "zero-point energy": 0.4}}}, "ceilings_on_the_rate": {"method": "A rough ceiling, as no path was searched: the equilibrium constant, times the rate at which the two products would rejoin if every collision of hard spheres 5 Å across did so, and at most kT/h. A barrier to rejoining, a change of spin or the need to line up makes the real rate lower, perhaps by powers of ten. It's the forward rate alone, in the high-pressure limit, so a small molecule at a reactor's pressure can be far slower, and a surface far faster. The rates aren't checked against measurements, and an error of 10 kJ/mol changes one 8-fold at 300 °C. The methods share their entropies, whose error can be tenfold too, and isn't in the spread.", "200 °C": {"log10_of_the_rate_per_s": {"ωB97M-V": 6.7, "PBE0-D3(BJ)": 4.6, "r²SCAN-D4": 1.5, "ωB97M(2)": 0.4, "CCSD(T)": 3.9}, "spread_across_methods_in_powers_of_ten": 6.3, "in_ωB97M-V": {"set_by": "the products' parting", "ΔH_kJ_per_mol": 112, "log10_of_the_prefactor_of_exp(−ΔH/RT)_per_s": 19.0}}, "300 °C": {"log10_of_the_rate_per_s": {"ωB97M-V": 8.8, "PBE0-D3(BJ)": 7.1, "r²SCAN-D4": 4.6, "ωB97M(2)": 3.7, "CCSD(T)": 6.5}, "spread_across_methods_in_powers_of_ten": 5.2, "in_ωB97M-V": {"set_by": "the products' parting", "ΔH_kJ_per_mol": 111, "log10_of_the_prefactor_of_exp(−ΔH/RT)_per_s": 18.9}}, "400 °C": {"log10_of_the_rate_per_s": {"ωB97M-V": 10.4, "PBE0-D3(BJ)": 8.9, "r²SCAN-D4": 6.7, "ωB97M(2)": 5.9, "CCSD(T)": 8.4}, "spread_across_methods_in_powers_of_ten": 4.4, "in_ωB97M-V": {"set_by": "the products' parting", "ΔH_kJ_per_mol": 110, "log10_of_the_prefactor_of_exp(−ΔH/RT)_per_s": 18.9}}}, "species": [{"species": "Ni(CO)3(PEt3)", "name": "tricarbonyl(triethylphosphine)nickel", "formula": "C9H15NiO3P", "spin": "singlet", "starts_relaxed": {"by the learned potential": 32, "by DFT, until clearly higher": 3}, "in_PBE0-D3(BJ)": {"bonds_to_the_centre": [{"ligand": "CO", "count": 3, "distances_Å": {"Ni–C": 1.779}, "bond_order": 0.67, "relaxed_force_constant_N_per_m": 255, "ligand's_intrinsic_charge_e": -0.26}, {"ligand": "PEt3", "count": 1, "distances_Å": {"Ni–P": 2.204}, "bond_order": 0.3, "relaxed_force_constant_N_per_m": 133, "ligand's_intrinsic_charge_e": 0.18}], "angles_degrees": {"C–Ni–C": [113], "C–Ni–P": [105]}, "centre's_charge_e": {"intrinsic": 0.6, "Bader": 0.35}, "dipole_moment_D": 4.59, "highest_filled_level_eV": -6.27, "orbital_gap_eV": 5.83, "zero_point_energy_kJ_per_mol": 591.7, "entropy_at_298_K_J_per_mol_K": 585, "strongest_harmonic_infrared_bands_[cm⁻¹,km/mol]": [[493, 82], [2094, 2135], [2156, 309], [3054, 67], [3130, 94]], "atoms_Å": "Ni 0.000 0.000 0.000; C -0.894 -1.339 -0.757; O -1.491 -2.199 -1.207; C -0.294 1.573 -0.778; O -0.497 2.596 -1.238; C 1.728 -0.352 0.233; O 2.829 -0.577 0.424; C -0.286 -2.439 2.849; C -0.191 -0.985 3.279; P -0.839 0.188 2.029; C -0.595 1.808 2.852; C 0.857 2.256 2.886; C -2.651 -0.051 2.174; C -3.455 0.832 1.233; H 0.150 -3.095 3.605; H 0.247 -2.603 1.912; H -1.321 -2.752 2.701; H 0.854 -0.712 3.445; H -0.722 -0.815 4.222; H -1.195 2.532 2.295; H -1.015 1.751 3.861; H 0.947 3.241 3.346; H 1.480 1.567 3.460; H 1.270 2.313 1.878; H -2.940 0.115 3.217; H -2.842 -1.104 1.951; H -3.307 1.892 1.447; H -4.522 0.623 1.325; H -3.164 0.660 0.196"}}, {"species": "Ni(CO)2(PEt3)", "name": "dicarbonyl(triethylphosphine)nickel", "formula": "C8H15NiO2P", "spin": "singlet", "starts_relaxed": {"by the learned potential": 32, "by DFT, until clearly higher": 3}, "in_PBE0-D3(BJ)": {"bonds_to_the_centre": [{"ligand": "CO", "count": 2, "distances_Å": {"Ni–C": 1.753}, "bond_order": 0.8, "relaxed_force_constant_N_per_m": 286, "ligand's_intrinsic_charge_e": -0.25}, {"ligand": "PEt3", "count": 1, "distances_Å": {"Ni–P": 2.188}, "bond_order": 0.39, "relaxed_force_constant_N_per_m": 138, "ligand's_intrinsic_charge_e": 0.14}], "angles_degrees": {"C–Ni–C": [125], "C–Ni–P": [115, 120]}, "centre's_charge_e": {"intrinsic": 0.36, "Bader": 0.31}, "dipole_moment_D": 4.77, "highest_filled_level_eV": -6.05, "orbital_gap_eV": 4.29, "zero_point_energy_kJ_per_mol": 568.5, "entropy_at_298_K_J_per_mol_K": 563, "strongest_harmonic_infrared_bands_[cm⁻¹,km/mol]": [[769, 65], [2067, 1455], [2131, 539], [3052, 72], [3127, 106]], "atoms_Å": "Ni 0.000 0.000 0.000; C 0.339 -0.474 -1.653; O 0.551 -0.783 -2.733; C -0.352 1.637 0.521; O -0.585 2.708 0.845; C -2.212 -2.868 0.176; C -1.663 -2.480 1.540; P -0.036 -1.635 1.454; C 1.113 -3.025 1.121; C 2.553 -2.570 0.944; C 0.313 -1.293 3.226; C -0.555 -0.197 3.820; H -1.544 -3.551 -0.351; H -3.179 -3.364 0.275; H -2.346 -1.988 -0.455; H -1.561 -3.355 2.191; H -2.349 -1.790 2.037; H 1.026 -3.762 1.926; H 0.759 -3.502 0.203; H 2.948 -2.114 1.854; H 2.629 -1.833 0.142; H 3.201 -3.411 0.691; H 0.206 -2.229 3.784; H 1.367 -1.007 3.283; H -0.270 0.004 4.854; H -1.611 -0.473 3.820; H -0.456 0.730 3.255"}}, {"species": "CO", "name": "carbon monoxide", "formula": "CO", "smiles": "[C-]#[O+]", "spin": "singlet"}], "notes_on_the_results": {"doubts": ["ωB97M-V's reaction energy is 25 kJ/mol below CCSD(T)'s 145 (both electronic), so the main value is unsure.", "The DFT code warned of Ni(CO)3(PEt3) in CCSD(T) (failed full ci check), so that method's value is less sure."]}, "run_times": ["search over shapes, conformers and spins, with the learned potential OrbMol-v2, 3 runs (2 to 29 atoms): 11 to 306 s each on 4 vCPUs (AMD EPYC, Intel Xeon).", "PBE0-D3(BJ) relaxations and vibrations, in the DFT code, 2 runs (27 to 29 atoms): 650 to 998 s each on 16 vCPUs (AMD EPYC).", "single points in four functionals, with PBE0's charges and bond orders, in the DFT code, 4 runs (27 to 29 atoms): 143 to 238 s each on 16 vCPUs (AMD EPYC, Intel Xeon).", "PBE0-D3(BJ) relaxations and vibrations, in the DFT code (2 atoms): 6 s on 4 vCPUs (AMD EPYC).", "single points in four functionals, with PBE0's charges and bond orders, in the DFT code, 2 runs (2 atoms): 9 to 10 s each on 4 vCPUs (AMD EPYC).", "CCSD(T) in a triple-zeta basis, and MP2 in a quadruple-zeta one, in the DFT code, 2 runs (27 to 29 atoms): 67 to 106 s each on one H200.", "CCSD(T) in a triple-zeta basis, and MP2 in a quadruple-zeta one, in the DFT code (2 atoms): 3 s on 4 vCPUs (AMD EPYC).", "PBE0-D3(BJ) single points of the two unrelaxed fragments, in the DFT code (27 atoms): 46 s on 8 vCPUs (AMD EPYC).", "ωB97M-V relaxation and vibrations, in the DFT code (29 atoms): 331 s on 32 vCPUs (AMD EPYC).", "ωB97M-V relaxation and vibrations, in the DFT code (27 atoms): 668 s on 16 vCPUs (Intel Xeon).", "ωB97M-V relaxation and vibrations, in the DFT code (2 atoms): 14 s on 4 vCPUs (AMD EPYC)."]}